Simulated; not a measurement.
{"formula": "CaLa2Sc", "space_group": "R-3m", "property": "electric field gradients and quadrupole couplings", "method": {"name": "r²SCAN", "program": "dft", "known_error": "In our tests on 74 crystals, 83 quadrupole couplings of various elements lay typically 10% from the measured ones, and within 25% four times in five, though small ones can be far off."}, "notes": ["The gradients are for atoms at rest. Vzz is the tensor's principal value of largest size. A coupling is the size of eQVzz/h, for the isotope's tabulated quadrupole moment Q (Stone, IAEA, INDC(NDS)-0833, 2021)."], "caution": "Some of these results are doubtful; see the notes after them.", "values": {"sites": {"Ca": {"Vzz_1e21_V_per_m2": -2.23, "asymmetry": 0.0, "isotope": "43Ca", "quadrupole_coupling_size_MHz": 2.2, "highest_NQR_line_MHz": 0.471}, "La": {"Vzz_1e21_V_per_m2": -7.27, "asymmetry": 0.0, "isotope": "139La", "quadrupole_coupling_size_MHz": 36.2, "highest_NQR_line_MHz": 7.76}, "Sc": {"Vzz_1e21_V_per_m2": 1.21, "asymmetry": 0.0, "Vzz_axis": "along c", "isotope": "45Sc", "quadrupole_coupling_size_MHz": 6.42, "highest_NQR_line_MHz": 1.38}}}, "structure": {"cell": {"a": 3.658, "c": 36.495}, "sites": [["Ca", "3a", 0, 0, 0], ["La", "6c", 0, 0, 0.2403], ["Sc", "3b", 0, 0, 0.5]], "relaxed_in": "r²SCAN", "starting_structure": "a calculated one from the Alexandria database"}, "ground_state": {"method": "r²SCAN", "program": "dft", "energy_above_hull_meV_per_atom": 87, "magnetic_order": "none"}, "notes_on_the_results": {"notes": ["At Ca and La, a coarser mesh of k-points may change the gradient by up to a quarter, or by 0.04 × 10²¹ V/m² where it is small."]}, "run_times": {"this_property": ["r²SCAN single point with electric field gradients, 2 runs (4 atoms): 7 s (3,125 k-points) and 22 s (8,192 k-points) on 16 vCPUs (AMD EPYC)."]}}